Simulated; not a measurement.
{"formula": "LiW6CCl18", "space_group": "P1", "property": "relaxed structure and formation energy", "method": {"name": "r²SCAN+U (U = 3 eV on W)", "program": "dft", "known_error": "On oxides and halides with a U in our tests, it missed measured formation enthalpies by 0.03 eV per atom and volumes by 1% on average. Its competing phases and elements may have used any of our builds. Put on one zero, their energies agreed within 0.13 meV per atom in nine of ten, but about one magnetic run in fifty ended in another state."}, "notes": ["A learned potential took the relaxation's first steps, and DFT finished it. No distortion of lower symmetry was looked for, except any that an order of spins or orbitals brings, so the crystal may be unstable against one.", "The values with spin–orbit coupling rest on a further run, with no atom moved and the spins started along c. All the others leave it out.", "The hull is built from a list of measured and predicted phases of these elements, in the same method. Most of those were relaxed by a learned potential and then loosely by DFT, which in a few left the potential's cell as it was.", "The energies of the metals with a U, and of O₂, F₂ and Cl₂, each have a shift that is fitted to measured formation enthalpies.", "A label such as Li1 counts that element's sites, in the structure's order.", "The formation energy is relative to bcc Li, W's fitted energy, graphite and Cl₂'s fitted energy.", "A non-collinear magnetic order, of which none was calculated, may be lower.", "The formation energy isn't corrected for spin–orbit coupling.", "The gap in r²SCAN+U may be too narrow, but a U on Mo or W can also open a gap in a crystal that is really a metal.", "The magnetic orders were compared without spin–orbit coupling, which is strong on W, and can change which is lowest.", "r²SCAN+U can choose the wrong magnetic order, or give one to a crystal that really has none.", "With a U, an order of the d orbitals can distort a crystal far more than it really does."], "caution": "Some of these results are doubtful; see the notes after them.", "values": {"formation_energy_eV_per_atom": -0.906, "energy_above_hull_meV_per_atom": 180, "band_gap_eV": 1.33, "gap_is_direct": true, "least_direct_gap_eV": 1.33, "density_g_per_cm3": 4.54, "volume_Å3_per_atom": 24.74, "magnetic_order": "ferrimagnetic", "kind_of_order_is_decided_in_this_method": false, "net_moment_μB_per_formula_unit": 0.0, "band_gap_with_spin_orbit_eV": 1.28, "dimensions_of_bonding": 3, "is_polar": true, "nearest_neighbours_Å": {"W–C": 2.22, "W–Cl": 2.38, "Li–Cl": 2.54}, "neighbours": {"Li1": "6 Cl at 2.54 to 2.91 Å [LiCl₆ octahedron, uneven bonds, angles 84 to 99°]", "Li2": "6 Cl at 2.57 to 2.78 Å [LiCl₆ octahedron, angles 84 to 95°]", "W1, W2, W3, W4, W5, W6, W7, W8, W9, W10, W11 and W12": "1 C at 2.22 to 2.35 Å, 5 Cl at 2.38 to 2.46 Å and 3 W at 2.91 to 3.06 Å [WCCl₅ octahedron, angles 85 to 102°]", "C1 and C2": "6 W at 2.22 to 2.35 Å", "Cl1, Cl2, Cl10, Cl26, Cl27, Cl28, Cl29 and Cl36": "1 W at 2.38 to 2.42 Å and 1 Li at 2.61 to 2.91 Å", "Cl3, Cl4, Cl5, Cl6, Cl7, Cl12, Cl13, Cl14, Cl15, Cl16, Cl17, Cl18, Cl19, Cl20, Cl21, Cl22, Cl23, Cl24, Cl25, Cl30, Cl31, Cl32, Cl33 and Cl34": "2 W at 2.40 to 2.46 Å (73 to 79° apart)", "Cl8, Cl9, Cl11 and Cl35": "1 W at 2.41 to 2.42 Å and 1 Li at 2.54 to 2.58 Å"}, "lowest_mixture_of_other_formulas": [{"formula": "WCl3", "space_group": "R-3", "share_of_atoms": 0.841, "formation_energy_eV_per_atom": -1.063}, {"formula": "Li5WCl8", "space_group": "Cmmm", "share_of_atoms": 0.108, "formation_energy_eV_per_atom": -1.778, "structure_is_by_analogy": true}, {"formula": "C", "share_of_atoms": 0.038}, {"formula": "W", "share_of_atoms": 0.013}], "energy_above_that_mixture_meV_per_atom": 180}, "structure": {"cell": {"a": 9.241, "b": 9.25, "c": 17.337, "alpha": 90.3, "beta": 90.19, "gamma": 119.74}, "sites": [["Li", "1a", 0, 0, 0], ["Li", "1a", 0.005, 0.9955, 0.5002], ["W", "1a", 0.1595, 0.4339, 0.8352], ["W", "1a", 0.1592, 0.4412, 0.6676], ["W", "1a", 0.2774, 0.8051, 0.8332], ["W", "1a", 0.2809, 0.8133, 0.6654], ["W", "1a", 0.4516, 0.2728, 0.3359], ["W", "1a", 0.4555, 0.2677, 0.168], ["W", "1a", 0.5286, 0.6804, 0.8344], ["W", "1a", 0.5324, 0.6963, 0.6669], ["W", "1a", 0.702, 0.1498, 0.3325], ["W", "1a", 0.7084, 0.1484, 0.1647], ["W", "1a", 0.8187, 0.523, 0.3351], ["W", "1a", 0.8298, 0.5177, 0.1676], ["C", "1a", 0.3322, 0.6473, 0.7506], ["C", "1a", 0.6682, 0.3222, 0.2506], ["Cl", "1a", 0.0086, 0.7631, 0.408], ["Cl", "1a", 0.0221, 0.7544, 0.0964], ["Cl", "1a", 0.0518, 0.7744, 0.7496], ["Cl", "1a", 0.0603, 0.5797, 0.2549], ["Cl", "1a", 0.0869, 0.5975, 0.5784], ["Cl", "1a", 0.0889, 0.596, 0.9221], ["Cl", "1a", 0.195, 0.2444, 0.7488], ["Cl", "1a", 0.2111, 0.2239, 0.41], ["Cl", "1a", 0.2139, 0.2192, 0.0943], ["Cl", "1a", 0.2275, 0.9965, 0.907], ["Cl", "1a", 0.2301, 0.0036, 0.5913], ["Cl", "1a", 0.2621, 0.0436, 0.2507], ["Cl", "1a", 0.3734, 0.4658, 0.5802], ["Cl", "1a", 0.3742, 0.4537, 0.9223], ["Cl", "1a", 0.3935, 0.4484, 0.2501], ["Cl", "1a", 0.4568, 0.0463, 0.7521], ["Cl", "1a", 0.4747, 0.0795, 0.4217], ["Cl", "1a", 0.4755, 0.0778, 0.0776], ["Cl", "1a", 0.5069, 0.872, 0.9212], ["Cl", "1a", 0.5115, 0.8848, 0.5786], ["Cl", "1a", 0.5289, 0.913, 0.2483], ["Cl", "1a", 0.5915, 0.5124, 0.7472], ["Cl", "1a", 0.6101, 0.5043, 0.4237], ["Cl", "1a", 0.6161, 0.4963, 0.0811], ["Cl", "1a", 0.7225, 0.914, 0.7542], ["Cl", "1a", 0.7503, 0.9583, 0.406], ["Cl", "1a", 0.7549, 0.9549, 0.0892], ["Cl", "1a", 0.767, 0.7251, 0.9072], ["Cl", "1a", 0.7723, 0.7473, 0.5949], ["Cl", "1a", 0.7901, 0.7129, 0.249], ["Cl", "1a", 0.8908, 0.3642, 0.4209], ["Cl", "1a", 0.9011, 0.3617, 0.0788], ["Cl", "1a", 0.9228, 0.3784, 0.7507], ["Cl", "1a", 0.9334, 0.1836, 0.251], ["Cl", "1a", 0.9661, 0.1953, 0.9092], ["Cl", "1a", 0.9658, 0.2019, 0.593]], "relaxed_in": "r²SCAN+U (U = 3 eV on W)", "before_relaxation": {"source": "a calculated one from the Materials Project", "space_group": "P6_3/m", "cell": {"a": 9.222, "c": 17.475}, "sites": [["Li", "2b", 0, 0, 0], ["W", "12i", 0.181, 0.4785, 0.1669], ["C", "2c", "1/3", "2/3", 0.25], ["Cl", "6h", 0.0718, 0.7909, 0.25], ["Cl", "6h", 0.4776, 0.0563, 0.25], ["Cl", "12i", 0.0235, 0.7741, 0.5977], ["Cl", "12i", 0.1002, 0.6229, 0.0777]]}}, "notes_on_the_results": {"notes": ["The crystal's relaxation began in space group P6_3/m with 52 atoms in the primitive cell, and didn't keep that symmetry.", "Through its 6 Cl, each Li shares corners with 6 W. Through its 1 C and 5 Cl, each W shares a face with 1 W, edges with 2 W, and corners with 1 Li and 2 W (W–C–W 130 to 138°).", "Another structure of this formula, one from the Materials Project in space group P2_1, is level with the crystal, and has nearly the same volume.", "The lowest calculated mixture of competing phases rests on the fitted energy of W, with which that metal's compounds are usually off by 0.1 eV for each of its atoms, and seldom by over 0.3. Alloys and other metal-rich compounds of W are left out in r²SCAN+U, and one of them might lower the mixture.", "The magnetic order is undecided, since the lowest states are too close to rank with confidence. Its opposed W moments are equal, as in an antiferromagnet, and it counts as ferrimagnetic only because no symmetry relates their sites.", "Occupations of the d shells' natural orbitals, out of 1 for each spin, with U = 3 eV on W: W8, majority 0.97, 0.82, 0.51, 0.41, 0.35 and minority 0.38, 0.35, 0.33, 0.19, 0.14; W5, majority 0.95, 0.89, 0.79, 0.37, 0.34 and minority 0.32, 0.30, 0.25, 0.18, 0.12; W12, majority 0.97, 0.82, 0.51, 0.41, 0.36 and minority 0.38, 0.35, 0.33, 0.19, 0.14; W1, majority 0.95, 0.89, 0.80, 0.37, 0.34 and minority 0.32, 0.30, 0.25, 0.18, 0.12. Other sites are left out.", "The electrons with a U may settle in several states, and this is the lowest that a search found in this cell. The orbitals with a U have less symmetry than the starting structure, and the atoms were free to follow.", "The band gap is direct, at a point near k = (0.3, −0.33, 0.25). Both edges of the gap belong to the spin of the positive moments. The valence bands are as high at the zone-boundary point k = (0.5, −0.5, 0), to within 0.01 eV. Here k is in the reciprocal axes of the conventional cell.", "A U works against bonds between atoms of Mo or W, and favours moments in their place. In our tests the U stretched the Mo–Mo pairs of four halides 0.6 to 0.7 Å beyond their measured lengths, which r²SCAN alone missed by 0.2 to 0.3. It stretched two other crystals' by 0.2, and left several as they were. In this crystal, atoms of Mo or W have moments, and their polyhedra share edges or faces. Not all such neighbours really bond. But if these do, their moments, their couplings and the gap may be false, and a form with shorter bonds may be more stable."]}, "run_times": {"relaxation_and_ground_state": ["The learned potential PET-MAD, first guess at the structure, which DFT may not use (52 atoms): 12 s on 4 vCPUs (AMD EPYC).", "r²SCAN+U single point, 13 runs (52 atoms, spin-polarised): from 62 s (32 k-points, light settings) to 30 min (12 k-points) on 16 vCPUs (AMD EPYC), summing to 66 min.", "r²SCAN+U single point, 9 runs (spin-polarised, light settings): from 3.1 min (104 atoms, 16 k-points) to 27 min (52 atoms, 32 k-points) on 32 vCPUs (AMD EPYC), summing to 1.9 h.", "r²SCAN+U relaxation, 24 runs: from 79 s (52 atoms, 32 k-points, 2 steps) to 15 min (52 atoms, 32 k-points, spin-polarised, 18 steps) on 16 vCPUs (AMD EPYC), summing to 2.7 h.", "r²SCAN+U single point, 112 runs: from 17 s (52 atoms, 32 k-points, light settings) to 4.2 min (104 atoms, 16 k-points, spin-polarised) on 16 vCPUs (AMD EPYC), summing to 2.5 h.", "r²SCAN+U single point, with its SCF unconverged, 5 runs (52 atoms, 32 k-points, spin-polarised, light settings): 10 to 20 min each on 16 vCPUs (AMD EPYC), summing to 82 min.", "r²SCAN+U relaxation (104 atoms, 16 k-points, spin-polarised, 9 steps): 30 min on 32 vCPUs (AMD EPYC).", "r²SCAN+U relaxation, 3 runs (52 atoms, spin-polarised): from 6.0 min (108 k-points, 2 steps) to 7.2 min (48 k-points, 6 steps) on 16 vCPUs (AMD EPYC), summing to 20 min.", "r²SCAN+U search for the lowest filling of the orbitals, 2 runs (52 atoms, 4 k-points, spin-polarised, light settings): 65 s to 20 min each on 16 vCPUs (AMD EPYC).", "r²SCAN+U single point with band energies, 3 runs (52 atoms, spin-polarised): from 80 s (9 k-points, bands at 20 k-points) to 3.7 min (32 k-points, bands at 62 k-points) on 16 vCPUs (AMD EPYC), summing to 8.3 min.", "r²SCAN+U+SOC single point with band energies (52 atoms, 9 k-points, bands at 20 k-points): 4.2 min on 16 vCPUs (AMD EPYC).", "Together these used 213 vCPU-hours."]}}